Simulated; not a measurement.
{"property": "capture of carriers at a defect's level", "host": "wurtzite AlN", "formula": "AlN", "space_group": "P6_3mc", "defect": "Ca on a site of Al next to O on a site of N", "symbol": "Ca_Al–O_N", "level": "(+1/0)", "series": ["Capture at the levels of Ca_Al–O_N in wurtzite AlN", "Capture at the (+1/0) level of Ca_Al in wurtzite AlN, alone and with a neighbouring defect", "Capture at the (+1/0) level of O_N in wurtzite AlN, alone and with a neighbouring defect"], "method": "Every value is calculated by DFT, and not measured, in our plane-wave PAW DFT code. Each is under its method's name: the screened hybrid HSE06; DD-r²SCAN, which is r²SCAN with a share of 1/ε∞ = 0.236 of unscreened exact exchange; the middle-range hybrid HISS; or plain r²SCAN, whose gap is too narrow. The cell has 160 sites, on r²SCAN's lattice, with one mean-value k-point and smooth cutoffs centred on 510 eV (HSE06 and HISS) and 540 eV (DD-r²SCAN and r²SCAN). Each charge's start came from a search of many sites, shapes and spins in r²SCAN and HSE06, on an earlier build. HSE06 relaxed those starts. To find two states that a downhill path joins, one charge's structure is then given the other charge and relaxed. Each method relaxed both states at those spins, and followed each along the line through the minima, with closed shells kept unpolarised. Lower electronic states were searched for at both minima's structures, and not at the other points. The points take a looser SCF tolerance than the default, which moved a test's energy by under 0.2 meV. Where the carrier leaves its orbital on the defect, the difference of the two curves is extended as a straight line. Levels have Kumagai and Oba's correction (Phys. Rev. B 89, 195205), and count from that method's own band edges. The ions beyond the cell are added, as a second vibration that a point charge displaces, to the relaxation energies, Huang–Rhys factors, light, barriers and cross-sections. Cross-sections follow Alkauskas, Yan and Van de Walle (Phys. Rev. B 90, 075202), on each method's anharmonic curves. All take HSE06's electron–phonon coupling with the bands within 26 meV of the edge, uncorrected for the cell's charge, and a point charge's Sommerfeld factor at HSE06's harmonic mean mass. That analysis is by our own code. There is no spin–orbit coupling, dispersion term, vibrational entropy or narrowing of the gap by vibrations.", "lab_check": {"result": "This kind missed most of the marks that were set before it was compared with measurements. Only its levels passed. The figures are HSE06's, mostly for Si, Ge and GaN, and no gate oxide or silicon nitride was checked.", "levels": "Passed in HSE06 and DD-r²SCAN, and missed in the other two. 55 of 57 were found, and missed by 0.13 eV on average (10% of the gap), and by up to 0.67. DD-r²SCAN's missed by 0.13, HISS's by 0.18 and r²SCAN's by 0.28. Differences within a host missed by 0.14 eV, which is 90% of their mean size, though those over 0.2 eV had the right sign in 93% of pairs. The only three in oxides (Ga₂O₃ and ZnO) were all about 0.4 eV too shallow (34 to 71% of their depth). HSE06's gaps of GaN and AlN are 8% too narrow, and the other hybrids' 5 to 16% too wide. Oxides' gaps may be further off.", "relaxation_energies": "Missed. 20 were too large by 0.17 eV on average (53% of the measured mean), as an offset and not a factor, and the other hybrids' were larger still. In GaN about 0.07 eV of that comes from how the measured ones are defined. Changes within a host were good to 28%, and those over 0.1 eV had the right sign in 96% of pairs. Ten phonon energies were 37% too low, largely as they leave out the ions beyond the cell.", "light": "Missed. All 16 energies were too low, by 0.45 eV on average (17%; DD-r²SCAN's missed by 12% and HISS's by 11%) and by up to 1.3 in ZnO, though changes over 0.2 eV within a host all had the right sign. Ten widths in GaN were within 11% on average, but their order was unreliable.", "cross_sections": "Missed badly. 30 of 44 got a value. The 16 that release under three times their relaxation energy were off by a median factor of 10, and by up to 10⁵. The other 14 were off by a median factor of about 6,000, and by up to 10¹⁰ or more, nearly all too low, as were all 7 at attractive centres.", "barriers": "Missed. The cross-sections' own had a value for only 11, which missed by 0.02 eV on average, or as much as their size. Of the 16 classical barriers on the curves, 8 were under 0.1 eV, and the rest were 0.12 to 2.3 eV. So a high barrier or a small cross-section here doesn't show that the real capture is slow."}, "known_error": "A random sample, of 69 levels of 25 defects, was repeated in HSE06 in a cell about twice as large, at one k-point. In gaps over 2 eV the levels moved by 0.3% of the gap on average, the relaxation energies by 1.5% of their mean and the barriers by 5% of theirs. In narrower gaps those were 1.3%, 7% and 27%, the last mostly in a few cases. Cross-sections typically moved under twofold, but at worst by over 10⁵ (in Ge). By the later, fuller set of those repeats, about one in nine distances between the minima, and one in seven Huang–Rhys factors, moved by 10% or more. Searching 26 crossings in all coordinates changed their barriers by about 20% of their mean, and lowered 5 by over 0.1 eV. In a small cell, VASP's HSE06 repeated 172 sums of the two relaxation energies to 0.3% of their mean in the wider gaps, and to 0.5% in the narrower. In one more it ended in another electronic state, and was 55% higher. A barrier that rests on an extended curve is rough. Searching 61 defects again, with three times the random moves, found a lower state at 7 of their 183 stable charges (4%).", "definitions": "Q is the mass-weighted distance along the straight line from the higher charge's minimum (x = 0) to the lower's (x = 1). A charge's relaxation energy is its energy at the other's structure above its own minimum. Its phonon energy is from the cell's curvature along Q about that minimum, and its Huang–Rhys factor counts the phonons in its relaxation. A barrier on the curves is the least classical energy at which the two states meet, with the carrier at its band's edge. Tunnelling or a crossing off the line can make a real activation energy far lower, and a repulsive centre's field adds to it. Marcus's is (released − λ)²/4λ, for the mean relaxation energy λ, where the two are within twofold. A capture is inverted if it releases more than the final charge's relaxation energy. Light's energies are vertical ones, between the level and that band's edge. They're given where they lie in the gap and both charges keep the carrier on the defect, and don't show that it glows. A width is at half height, for a Gaussian. It takes one vibration along the line for all those in the cell, and so is narrower than they would give wherever soft and stiff ones both take part. A cross-section is for direct capture by many phonons alone, into one final structure, and is the coefficient over √(3kT/m), with the density-of-states mass. It leaves out capture through excited or hydrogen-like states, other vibrations, Auger capture and light, so a real one can be far larger. The carrier is taken to be in its band, though many oxides trap holes by themselves. A host's atom between the sites, with an empty site beside it, has sometimes just swung aside by about 1 Å, with its bonds whole. A small v is a vacancy.", "notes_with_values_in_HSE06_unless_they_name_another_method": ["Some of these results are doubtful; see the notes after them."], "band_gap_eV": {"HSE06": 5.59, "DD-r²SCAN": 6.65, "HISS": 6.62, "r²SCAN": 4.91}, "level_above_valence_band_eV": {"HSE06": 0.52, "DD-r²SCAN": 1.05, "HISS": 0.96, "r²SCAN": 0.08}, "distance_between_the_minima_u½Å": {"HSE06": 1.49, "DD-r²SCAN": 1.5, "HISS": 1.49, "r²SCAN": 1.37}, "longest_move_of_an_atom_Å": {"HSE06": 0.15, "DD-r²SCAN": 0.14, "HISS": 0.14, "r²SCAN": 0.14}, "part_of_each_relaxation_energy_from_ions_beyond_the_cell_eV": 0.2, "states": [{"charge": 1, "net_spin_μB": 1, "structure_in_HSE06": "One O lies 0.34 Å from a 4-fold site of N, with 3 Al at 1.87 to 1.89 Å and 1 Ca at 2.20 Å. One Ca lies on a 4-fold site of Al, with 4 N at 2.16 to 2.86 Å and 1 O at 2.20 Å. Those two atoms are 2.20 Å apart.", "relaxation_is_a_rough_one_from_an_extended_curve_in": "r²SCAN", "relaxation_energy_eV": {"HSE06": 0.68, "DD-r²SCAN": 0.83, "HISS": 0.91, "r²SCAN": 0.42}, "phonon_energy_meV": {"HSE06": 46, "DD-r²SCAN": 49, "HISS": 51, "r²SCAN": 38}, "Huang_Rhys_factor": {"HSE06": 12.0, "DD-r²SCAN": 15.0, "HISS": 16.0, "r²SCAN": 7.6}}, {"charge": 0, "net_spin_μB": 0, "structure_in_HSE06": "One O lies 0.38 Å from a 4-fold site of N, with 3 Al at 1.87 to 1.89 Å and 1 Ca at 2.21 Å. One Ca lies on a 4-fold site of Al, with 4 N at 2.18 to 2.92 Å and 1 O at 2.21 Å. Those two atoms are 2.21 Å apart.", "relaxation_energy_eV": {"HSE06": 0.84, "DD-r²SCAN": 0.91, "HISS": 0.95, "r²SCAN": 0.68}, "phonon_energy_meV": {"HSE06": 50, "DD-r²SCAN": 52, "HISS": 55, "r²SCAN": 47}, "Huang_Rhys_factor": {"HSE06": 15.0, "DD-r²SCAN": 15.0, "HISS": 16.0, "r²SCAN": 12.0}}], "electron_capture": {"reaction": "Ca_Al–O_N(+1) + e⁻ → Ca_Al–O_N(0)", "centre": "attractive", "energy_released_eV": {"HSE06": 5.08, "DD-r²SCAN": 5.6, "HISS": 5.66, "r²SCAN": 4.82}, "barrier_on_the_curves_eV": {"HSE06": "over 2.5", "DD-r²SCAN": "over 2.5", "HISS": "over 2.5", "r²SCAN": "over 2.5"}, "Marcus's_barrier_eV": {"HSE06": "over 2.5", "DD-r²SCAN": "over 2.5", "HISS": "over 2.5", "r²SCAN": "over 2.5"}, "emitted_light_eV": {"HSE06": 4.24, "DD-r²SCAN": 4.69, "HISS": 4.71, "r²SCAN": 4.14}, "its_width_at_0_K_eV": {"HSE06": 0.55, "DD-r²SCAN": 0.57, "HISS": 0.59, "r²SCAN": 0.52}, "absorbed_light_that_frees_the_carrier_eV": {"DD-r²SCAN": 6.43, "HISS": 6.57}, "doubts_on_the_cross_section": "In HSE06 the capture releases over three times its relaxation energy, where one vibration gives far too little, and other routes usually take over. An attractive centre often captures much faster through its hydrogen-like states.", "direct_multiphonon_cross_section_at_300_K_cm²": {"HSE06": "under 1e-24", "DD-r²SCAN": "under 1e-24", "HISS": "under 1e-24", "r²SCAN": "under 1e-24"}, "in_HSE06": {"coupling_eV_per_u½Å": 0.0017, "coupling_taken_at": "Ca_Al–O_N(+1)", "Sommerfeld_factor_at_300_K": 11.0}}, "hole_capture": {"reaction": "Ca_Al–O_N(0) + h⁺ → Ca_Al–O_N(+1)", "centre": "neutral", "energy_released_eV": {"HSE06": 0.52, "DD-r²SCAN": 1.05, "HISS": 0.96, "r²SCAN": 0.08}, "barrier_rests_on_an_extended_curve_in": "HSE06, DD-r²SCAN and HISS", "barrier_on_the_curves_eV": {"HSE06": 0.02, "DD-r²SCAN": 0.02, "HISS": 0.0, "r²SCAN": 0.09}, "Marcus's_barrier_eV": {"HSE06": 0.02, "DD-r²SCAN": 0.01, "HISS": 0.0, "r²SCAN": 0.1}, "emitted_light_eV": {"DD-r²SCAN": 0.22}, "absorbed_light_that_frees_the_carrier_eV": {"HSE06": 1.35, "DD-r²SCAN": 1.96, "HISS": 1.91, "r²SCAN": 0.76}, "direct_multiphonon_cross_section_at_300_K_cm²": {"HSE06": 1.2e-14, "DD-r²SCAN": 1.4e-14, "HISS": 1.7e-14, "r²SCAN": 1.3e-15}, "its_range_among_the_hybrids_in_decades": 0.2, "in_HSE06": {"coupling_eV_per_u½Å": 0.054, "coupling_taken_at": "Ca_Al–O_N(+1)", "Sommerfeld_factor_at_300_K": 1.0, "coefficient_at_300_K_cm³_per_s": 1.1e-07, "cross_section_cm²": {"150 K": 1.7e-14, "450 K": 8.8e-15}, "its_activation_energy_near_300_K_eV": -0.02}}, "agreement_between_methods": {"the_level_lies": {"in the gap's lower half": "HSE06, DD-r²SCAN, HISS and r²SCAN"}, "the_lower_barrier_on_the_curves_is": {"the hole's": "HSE06, DD-r²SCAN, HISS and r²SCAN"}, "the_electron's_capture_is": {"inverted": "HSE06, DD-r²SCAN, HISS and r²SCAN"}, "the_hole's_capture_is": {"not inverted": "HSE06 and r²SCAN", "inverted": "DD-r²SCAN and HISS"}, "range_of_λ_among_the_hybrids_as_percent_of_its_mean": 20}, "atoms_in_HSE06": {"orbital_that_takes_the_carrier": "By Löwdin's projections at x = 0.5 and one k-point, which can make like atoms differ, it has 64% on N3 (mostly p), 6% on N6 (mostly p) and 5% on N5 (mostly p), and 5% on the half of the atoms that is furthest from the defect.", "bonds_and_near_distances_that_change_most_Å_from_+1_to_0": ["N3–Al4 1.937 → 1.838", "N3–Al5 1.902 → 1.823", "N3–Al6 1.906 → 1.828", "N4–Ca1 2.857 → 2.924", "N3–Ca1 2.224 → 2.181", "N4–Al4 1.896 → 1.936"], "columns": "atom | place at x = 0, in Å from the defect's middle | move to x = 1, in Å | moments at x = 0 and 1, in μB | Bader charges likewise", "nearest_atoms": ["O1 | 0.90 -0.57 -0.30 | 0.03 -0.02 -0.01 | 0.00 0.00 | -1.74 -1.74", "Ca1 | -0.90 0.57 0.30 | 0.01 -0.09 0.05 | 0.07 0.00 | 1.47 1.46", "Al1 | 2.27 0.47 0.42 | 0.00 0.01 -0.01 | 0.00 0.00 | 2.49 2.49", "Al2 | 0.67 -2.29 0.41 | 0.01 0.00 -0.01 | 0.00 0.00 | 2.50 2.49", "Al3 | 0.69 -0.45 -2.18 | -0.01 0.01 0.00 | 0.00 0.00 | 2.49 2.49", "N1 | -2.69 -0.52 -0.25 | -0.03 -0.02 -0.01 | 0.01 0.00 | -2.38 -2.39", "N2 | -0.93 0.50 2.52 | 0.00 -0.01 0.06 | 0.01 0.00 | -2.39 -2.40", "N3 | -0.94 2.71 -0.32 | 0.00 -0.14 0.05 | 0.65 0.00 | -1.79 -2.39", "N4 | -0.91 0.49 -2.56 | 0.00 -0.01 -0.02 | 0.01 0.00 | -2.47 -2.48", "Al4 | -0.93 2.36 -2.22 | 0.00 0.00 0.13 | 0.02 0.00 | 2.48 2.48", "Al5 | 0.70 3.29 0.45 | -0.09 -0.03 -0.04 | 0.02 0.00 | 2.48 2.48", "Al6 | -2.59 3.28 0.45 | 0.09 -0.04 -0.04 | 0.02 0.00 | 2.48 2.48", "N5 | 0.64 5.03 -0.19 | 0.01 0.01 0.01 | 0.05 0.00 | -2.45 -2.48", "N6 | -2.50 5.02 -0.18 | -0.01 0.01 0.01 | 0.06 0.00 | -2.44 -2.48"]}, "curves_in_HSE06": {"columns": "x | Q in u½Å | the cell's energy in eV above its own minimum, of Ca_Al–O_N(+1) | of Ca_Al–O_N(0). Brackets mark a point that the curve leaves out, as one charge's electrons are changing their state there or before it, and a dash one that wasn't obtained.", "points": ["-2.20 | -3.28 | 2.584 | 5.764", "-1.59 | -2.38 | 1.389 | 3.933", "-1.03 | -1.54 | 0.595 | 2.500", "-0.50 | -0.75 | 0.141 | 1.405", "0.00 | 0.00 | 0.000 | 0.640", "0.25 | 0.37 | 0.035 | 0.364", "0.50 | 0.75 | 0.139 | 0.164", "0.75 | 1.12 | 0.300 | 0.041", "1.00 | 1.49 | (0.477) | 0.000", "1.46 | 2.18 | (0.669) | 0.144", "1.94 | 2.89 | – | 0.605", "2.42 | 3.61 | – | 1.404", "2.92 | 4.36 | – | 2.604"]}, "host_crystal": {"primitive_cell_Å": ["3.1071 0.0000 0.0000", "-1.5536 2.6908 0.0000", "0.0000 0.0000 4.9789"], "supercell_matrix": [[-4, 0, 0], [1, -2, 2], [2, 5, 0]], "nearest_image_Å": 12.4, "means_over_directions_in_r²SCAN": {"optical_permittivity": 4.24, "static_permittivity": 8.23, "mean_longitudinal_optical_phonon_meV": 113}, "masses_of_one_band_and_valley_in_HSE06": {"electron": {"density_of_states": 0.3, "harmonic_mean": 0.3}, "hole": {"density_of_states": 1.6, "harmonic_mean": 0.64}}}, "notes_on_the_results": {"notes_with_values_in_HSE06_unless_they_name_another_method": ["In HSE06 the carrier changes its orbital on the defect between the minima. The curves keep to one orbital, so barriers beyond that change are less sure."]}, "run_times": ["HSE06 relaxation and search for lower electronic states in our DFT code, 3 runs (160 atoms): 19 to 22 s each on one H100.", "HSE06 in our DFT code: both charges' relaxations, the points of both curves, and the searches for lower electronic states (160 atoms): 144 s on one H100.", "HSE06 relaxation of the perfect supercell, and band edges in the primitive cell, in our DFT code (160 atoms): 10 s on one H200.", "HSE06 electron–phonon couplings with the band edges in our DFT code (160 atoms): 89 s on one H100.", "DD-r²SCAN in our DFT code: both charges' relaxations, the points of both curves, and the searches for lower electronic states (160 atoms): 158 s on one H100.", "DD-r²SCAN relaxation of the perfect supercell, and band edges in the primitive cell, in our DFT code (160 atoms): 15 s on one H200.", "HISS in our DFT code: both charges' relaxations, the points of both curves, and the searches for lower electronic states (160 atoms): 186 s on one H100.", "HISS relaxation of the perfect supercell, and band edges in the primitive cell, in our DFT code (160 atoms): 26 s on one H200.", "r²SCAN in our DFT code: both charges' relaxations, the points of both curves, and the searches for lower electronic states (160 atoms): 549 s on 32 vCPUs (AMD EPYC 9755).", "r²SCAN relaxation of the perfect supercell, and band edges in the primitive cell, in our DFT code (160 atoms): 20 s on one H200."]}